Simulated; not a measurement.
{"formula": "BaCaCu2Si2", "space_group": "P-3m1", "property": "orbital make-up of the electronic states", "method": {"name": "r²SCAN, with Löwdin's projections of the states", "program": "our DFT code", "known_error": "In our tests on 61 crystals, our DFT code and VASP agreed within 0.05 eV on a centre and 1 point on a share nine times in ten, but another choice of orbitals often changes a share by 10 to 60% of itself, and typically moves a centre by 0.1 eV, or by 0.3 for an early metal's d and 0.7 for a metal's p."}, "notes": ["Our DFT code projects the states on free atoms' orbitals, made orthogonal by Löwdin's method, and our own script averages over energy, so counts and shares are approximate.", "A shell's centre is the mean energy of the middle 80% of its filled states, over all its element's atoms, and its marks are the means around their 10% and 90% points. Its count includes its share of the bonds, so a formally empty shell has one too.", "Energies are from the Fermi level, and states are counted down to −12 eV, or −17 for Ba 5p and Si 3p. A shell may have gaps between its marks, so its centre is a mean and needn't be a level. Weight in a distant band can pull a mark far out, and the centre too.", "Densities of states are of both spins, and are converged to about 5%, except beside narrow peaks and in dips. Those at the Fermi level are averaged over about 0.1 eV, so beside a steep edge they take in its tail.", "The rest of the states lies in shells that aren't named, such as most elements' outer s, or in no orbital, as between the atoms. Most metals' empty p shells aren't projected on, so their neighbours' counts and shares take in part of that weight.", "The empty d shells of Ba and Ca are projected on for the shares, and not for the counts.", "The d shells of Ba and Ca are wide enough to take in part of the neighbours' states, so their weight at the Fermi level can be too high.", "These states are calculated without spin–orbit coupling, which would split Ba 5p."], "structure": {"cell": {"a": 4.1, "c": 9.254}, "sites": [["Ba", "1a", 0, 0, 0], ["Ca", "1b", 0, 0, 0.5], ["Cu", "2d", "1/3", "2/3", 0.2768], ["Si", "2d", "1/3", "2/3", 0.7293]], "relaxed_in": "r²SCAN", "starting_structure": "a calculated one from the Alexandria database"}, "values": {"filled_shells": {"Ba 5p": {"electrons_per_atom": 6.0, "centre_eV": -13.38, "lower_mark_eV": -13.8, "upper_mark_eV": -12.8}, "Cu 3d": {"electrons_per_atom": 9.7, "centre_eV": -3.09, "lower_mark_eV": -3.7, "upper_mark_eV": -2.4}, "Si 3p": {"electrons_per_atom": 3.8, "centre_eV": -1.85, "lower_mark_eV": -4.1, "upper_mark_eV": -0.2}}, "states_at_the_fermi_level_per_eV_per_atom": 0.69, "mean_states_per_eV_per_atom_in_ranges_from_the_fermi_level": {"−1.5 to 0 eV": 0.67, "−0.3 to 0 eV": 0.78, "0 to 0.3 eV": 0.46, "0 to 1.5 eV": 0.4}, "shares_at_the_fermi_level_percent": {"Si 3p": 59, "Cu 3d": 11, "Ba 5d": 11, "Ca 3d": 10, "the rest": 9}, "states_at_the_fermi_level_per_eV_per_atom_of_its_element": {"Ba 5d": 0.44, "Ca 3d": 0.41, "Cu 3d": 0.24, "Si 3p": 1.22}}, "ground_state": {"method": "r²SCAN", "program": "our DFT code", "energy_above_hull_meV_per_atom": 53, "magnetic_order": "none"}, "notes_on_the_results": {"notes": ["Within 1.5 eV of the Fermi level the density of states, per eV and atom and averaged over about 0.1 eV, is highest (1.01) at −0.60 eV. It stays above half of that from −0.83 to +0.13 eV. Within 1.5 eV of the Fermi level it is lowest (0.23) at +0.40 eV."]}, "run_times": {"this_property": ["Our DFT code, r²SCAN single point with density of states, 2 runs (6 atoms, 400 k-points, 2,527-point k-mesh for the density of states): 12 to 14 s each on 16 vCPUs (AMD EPYC).", "Of these, the runs added for the analysis of the shells (methods run: r²SCAN) used 3.2 vCPU-minutes.", "Of these, the runs added for the analysis of the Fermi level (methods run: r²SCAN) used 3.7 vCPU-minutes.", "A calculation may also rest on runs that weren't added for it."]}}